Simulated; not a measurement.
{"formula": "AgIn5Se4S4", "space_group": "P-42m", "property": "effective masses", "method": {"name": "r²SCAN+rVV10 without spin–orbit coupling or phonons, as the bare bands' conductivity masses, averaged over each edge's carriers at 300 K", "program": "The DFT code and BoltzTraP2 26.3.1"}, "notes": ["A carrier's mass is the harmonic mean over directions.", "The distance to the next band is the least at one k-point, among the states within 0.1 eV of the edge.", "Spin–orbit coupling splits a degenerate valence top, and can make the holes' density-of-states mass lighter.", "Values are capped at 50 mₑ. A heavier mass is only rough, and the interpolation's noise can make it far too light.", "The remaining notes are on the crystal's structure and ground state.", "r²SCAN+rVV10 puts Cu's and Ag's filled d levels too high, so such a compound's gap is typically 0.6 to 1.1 eV too narrow, and can close."], "caution": "Some of these results are doubtful; see the notes after them.", "structure": {"cell": {"a": 5.71, "c": 11.484}, "sites": [["Ag", "1a", 0, 0, 0], ["In", "1b", 0.5, 0.5, 0.5], ["In", "4m", 0, 0.5, 0.2566], ["Se", "4n", 0.2755, 0.2755, 0.1227], ["S", "4n", 0.2338, 0.2338, 0.6081]], "relaxed_in": "r²SCAN+rVV10", "starting_structure": "a calculated one, made by putting other elements into a structure from the Materials Project or the Crystallography Open Database and relaxing it with the learned potential PET-OMat"}, "values": {"electron_mass_mₑ": 0.17, "electron_masses_by_direction_mₑ": {"in the ab plane": 0.17, "along c": 0.18}, "electron_density_of_states_mass_mₑ": 0.16, "effective_density_of_conduction_states_at_300_K_per_cm3": 1.6e+18, "conduction_bottom_at": "Γ", "distance_to_the_next_conduction_band_eV": 1.44, "hole_mass_mₑ": 1.2, "hole_masses_by_direction_mₑ": {"in the ab plane": 0.8, "along c": "over 50"}, "hole_density_of_states_mass_mₑ": 4.7, "effective_density_of_valence_states_at_300_K_per_cm3": 2.5e+20, "valence_top_at": "A", "distance_to_the_next_valence_band_eV": 0.0}, "ground_state": {"method": "r²SCAN+rVV10", "program": "dft", "energy_above_hull_meV_per_atom": 37, "magnetic_order": "none"}, "notes_on_the_results": {"notes": ["Holes, whose edge lies at A: 0.80 mₑ in the ab plane and 56 along c, with a harmonic mean of 1.20. Their density-of-states mass, with all bands and valleys, is 4.65 mₑ. Two bands meet at the edge.", "The gap of these bands, 0.64 eV, is well under HSE06's with spin–orbit coupling, 1.20, so a light band's mass is probably too light."], "on_the_method": {"known_error": "These bands' gap is far from HSE06's, which our tests don't cover, and a light band's mass can then be off by a factor of two or more."}}, "run_times": {"this_property": ["r²SCAN+rVV10 single point with band energies, 6 runs (14 atoms, 64 k-points): from 16 s (bands at 24 k-points) to 56 s (bands at 249 k-points) on 16 vCPUs (AMD EPYC), summing to 4.0 min.", "r²SCAN+rVV10 single point with band energies (14 atoms, 64 k-points, bands at 1 k-point): 18 s on 4 vCPUs (AMD EPYC).", "BoltzTraP2, band interpolation and Boltzmann transport (14 atoms, 3 bands, 579 irreducible k-points): 9 s on 4 vCPUs (Intel Xeon).", "Together these used 66 vCPU-minutes."]}}